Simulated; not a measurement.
{"formula": "LiSi", "space_group": "I4_1/a", "property": "orbital make-up of the electronic states", "method": {"name": "r²SCAN, with Löwdin's projections of the states", "program": "our DFT code", "known_error": "In our tests on 61 crystals, our DFT code and VASP agreed within 0.05 eV on a centre and 1 point on a share nine times in ten, but another choice of orbitals often changes a share by 10 to 60% of itself, and typically moves a centre by 0.1 eV, or by 0.3 for an early metal's d and 0.7 for a metal's p."}, "notes": ["Our DFT code projects the states on free atoms' orbitals, made orthogonal by Löwdin's method, and our own script averages over energy, so counts and shares are approximate.", "A shell's centre is the mean energy of the middle 80% of its filled states, over all its element's atoms, and its marks are the means around their 10% and 90% points. Its count includes its share of the bonds, so a formally empty shell has one too.", "Energies are from the Fermi level, and states are counted down to −17 eV. A shell may have gaps between its marks, so its centre is a mean and needn't be a level. Weight in a distant band can pull a mark far out, and the centre too.", "Densities of states are of both spins, and are converged to about 5%, except beside narrow peaks and in dips. Those at the Fermi level are averaged over about 0.1 eV, so beside a steep edge they take in its tail."], "caution": "Some of these results are doubtful; see the notes after them.", "structure": {"origin_choice": 2, "cell": {"a": 9.312, "c": 5.741}, "sites": [["Li", "16f", 0.0806, 0.1147, 0.446], ["Si", "16f", 0.1109, 0.0466, 0.9052]], "relaxed_in": "r²SCAN", "starting_structure": "a measured one from the Crystallography Open Database"}, "values": {"filled_shells": {"Si 3p": {"electrons_per_atom": 3.2, "centre_eV": -3.62, "lower_mark_eV": -7.9, "upper_mark_eV": -1.1}}, "states_at_the_fermi_level_per_eV_per_atom": 0.008, "mean_states_per_eV_per_atom_in_ranges_from_the_fermi_level": {"−1.5 to 0 eV": 0.22, "−0.3 to 0 eV": 0.023, "0 to 0.3 eV": 0.049, "0 to 1.5 eV": 0.23}, "shares_at_the_fermi_level_percent": {"Si 3p": 53, "the rest": 47}, "states_at_the_fermi_level_per_eV_per_atom_of_its_element": {"Si 3p": 0.008}}, "ground_state": {"method": "r²SCAN", "program": "our DFT code", "energy_above_hull_meV_per_atom": 0, "magnetic_order": "none"}, "notes_on_the_results": {"notes": ["Within 1.5 eV of the Fermi level the density of states, per eV and atom and averaged over about 0.1 eV, is highest (0.39) at +1.05 eV. Within 1.5 eV of the Fermi level it is lowest (0.006) at −0.05 eV.", "The rest of the states lies in shells that aren't named, such as most elements' outer s, or in no orbital, as between the atoms. At the Fermi level it is so large that the named shells are a poor description. Most metals' empty p shells aren't projected on, so their neighbours' counts and shares take in part of that weight.", "The remaining notes are on the crystal's structure and ground state.", "The ground state's bands, in r²SCAN, touch or overlap only slightly, and that functional can close a real gap."]}, "run_times": {"this_property": ["Our DFT code, r²SCAN single point with density of states (16 atoms, 6×6×6 k-mesh, 14×14×14 k-mesh for the density of states): 24 s on 16 vCPUs (AMD EPYC)."]}}